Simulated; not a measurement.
{"formula": "C11H8FeN4O7", "space_group": "P-1", "property": "magnetic ground state among collinear orders", "method": {"name": "r²SCAN+rVV10", "program": "dft", "known_error": "On insulators without a U in our tests, it told rightly whether a magnet has a net moment or is an antiferromagnet in 124 of 135, missed measured ordered moments by 0.4 μB on average, and gave an order to 9 of 22 that really have none. Its competing phases and elements may have used one too. Put on one zero, their energies agreed within 0.13 meV per atom in nine of ten, but about one magnetic run in fifty ended in another state."}, "notes": ["The moments are spins alone, and a site's is that within a sphere whose radius is about 0.4 of its atom's shortest bond.", "A label such as O7 counts that element's sites, in the structure's order.", "Without a U, the gap in r²SCAN+rVV10 of a compound with moments on an open d shell can be several times too narrow."], "caution": "Some of these results are doubtful; see the notes after them.", "values": {"magnetic_order": "ferromagnetic", "kind_of_order_is_decided_in_this_method": false, "net_moment_μB_per_formula_unit": 4.0, "magnetisation_T": 0.13, "site_moments_μB": {"Fe": 3.55, "O7": 0.03}, "list_of_orders": [{"order": "spins opposed in none of the Fe–Fe pairs at 6.13 Å, none at 6.77 Å and all at 8.02 Å", "energy_meV_per_magnetic_atom": -0.1}, {"order": "spins opposed in none of the Fe–Fe pairs at 6.13 Å, all at 6.77 Å and none at 8.02 Å", "energy_meV_per_magnetic_atom": -0.1}, {"order": "spins opposed in none of the Fe–Fe pairs at 6.13 Å, all at 6.77 Å and all at 8.02 Å", "energy_meV_per_magnetic_atom": 0.0}, {"order": "parallel spins", "energy_meV_per_magnetic_atom": 0}, {"order": "spins opposed in all of the Fe–Fe pairs at 6.13 Å, none at 6.77 Å and all at 8.02 Å", "energy_meV_per_magnetic_atom": 3.7}]}, "structure": {"cell": {"a": 6.767, "b": 10.901, "c": 10.954, "alpha": 108.14, "beta": 98.49, "gamma": 109.23}, "sites": [["Fe", "2i", 0.2138, 0.4133, 0.2178], ["C", "2i", 0.1005, 0.9697, 0.3489], ["C", "2i", 0.2107, 0.7847, 0.0291], ["C", "2i", 0.2112, 0.2064, 0.3665], ["C", "2i", 0.2265, 0.1137, 0.4282], ["C", "2i", 0.3545, 0.1629, 0.5585], ["C", "2i", 0.3806, 0.0746, 0.6313], ["C", "2i", 0.3872, 0.8782, 0.1411], ["C", "2i", 0.3995, 0.6926, 0.2292], ["C", "2i", 0.4639, 0.8334, 0.2372], ["C", "2i", 0.4584, 0.0194, 0.1529], ["C", "2i", 0.4853, 0.3062, 0.6453], ["O", "2i", 0.022, 0.4984, 0.3183], ["O", "2i", 0.2161, 0.6733, 0.5586], ["O", "2i", 0.2114, 0.4399, 0.8595], ["O", "2i", 0.2689, 0.5779, 0.1368], ["O", "2i", 0.289, 0.9454, 0.5873], ["O", "2i", 0.4162, 0.3511, 0.1129], ["O", "2i", 0.4907, 0.5825, 0.372], ["N", "2i", 0.0093, 0.1454, 0.723], ["N", "2i", 0.0606, 0.7125, 0.9371], ["N", "2i", 0.1931, 0.2789, 0.3115], ["N", "2i", 0.4977, 0.8688, 0.848], ["H", "2i", 0.0623, 0.4715, 0.7388], ["H", "2i", 0.094, 0.5749, 0.4115], ["H", "2i", 0.1547, 0.6367, 0.621], ["H", "2i", 0.1574, 0.3372, 0.8273], ["H", "2i", 0.2402, 0.7722, 0.5886], ["H", "2i", 0.1951, 0.4742, 0.9491], ["H", "2i", 0.4593, 0.2794, 0.1312], ["H", "2i", 0.4501, 0.5682, 0.874]], "relaxed_in": "r²SCAN+rVV10", "starting_structure": "a measured one from the Crystallography Open Database"}, "ground_state": {"method": "r²SCAN+rVV10", "program": "dft", "energy_above_hull_meV_per_atom": 290}, "notes_on_the_results": {"notes": ["By their coarse meshes of k-points, the list's energies can be several meV off.", "Its volume ends 5% smaller than in the measured structure from which it began. The calculation leaves out thermal and zero-point expansion.", "The magnetic order is undecided, since the lowest states are too close to rank with confidence. One of them has opposed spins and no net moment, and the values are for another.", "This is the lowest state found from 17 collinear starts. The list's distances and energies, per Fe, are from rougher runs with fewer k-points, on the structure relaxed from parallel spins. With the full k-points, and relaxed only where that promised a gain, the best other state lies within 0.1 meV per Fe of it. The list leaves out further states, from +3.7 up."]}}